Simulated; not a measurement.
{"formula": "AgCoO2", "space_group": "P6_3/mmc", "property": "point defect", "of": {"defect": "S on O's site", "site": ["O", "4f", "1/3", "2/3", 0.1639]}, "method": {"name": "DD-RSH-CAM supercell at one k-point, with the atoms held where r²SCAN left them after a search in PBEsol, and corrected for its size", "program": "VASP 6.6.1, with our DFT code for the band gap and the permittivities, and pydefect 0.10.1 for the correction"}, "notes": ["VASP then ran DD-RSH-CAM on one of the defect's structures and on the perfect cell, with the atoms held. Those are the states that were stable in r²SCAN or might become so, and the hybrid hasn't tested any other charge. The valence-band top is the perfect cell's highest level, moved by r²SCAN's step from its k-point to the true top, and the gap of 3.4 eV is DD-RSH-CAM's by our DFT code. DD-RSH-CAM's share of exact exchange falls from 100% at short range to 10% at long range, which is the inverse of the crystal's electronic permittivity, and is half way between at 0.3 Å. Where a band edge is made of d levels whose shell isn't full, DD-RSH-CAM's gap can be far too wide: by 1 to 3 eV in the monoxides from MnO to NiO (Liu et al., 2020, J. Phys.: Condens. Matter 32, 015502). In our tests it is 0.7 eV too wide in TiO₂, whose shell is empty, and in LiCoO₂, whose cobalt has no moment, it is 6.5 eV where HSE06 gives 4.2.", "An electron that might trap itself beside it wasn't sought. Only the nearest neighbours are listed, so longer bonds may be left out. The host's Co may turn high-spin beside a defect, which wasn't sought, so lower states may have been missed.", "The remaining notes are on the crystal's structure and ground state.", "r²SCAN puts Cu's and Ag's filled d levels too high, so such a compound's gap is typically 0.8 to 1.5 eV too narrow, and can close."], "caution": "Some of these results are doubtful; see the notes after them.", "values": {"host_band_gap_eV": 3.4, "stable_charges": [0], "transition_levels": []}, "structure": {"cell": {"a": 2.859, "c": 24.565}, "sites": [["Ag", "2a", 0, 0, 0], ["Ag", "2c", "1/3", "2/3", 0.25], ["Co", "4f", "1/3", "2/3", 0.625], ["O", "4e", 0, 0, 0.0861], ["O", "4f", "1/3", "2/3", 0.1639]], "relaxed_in": "r²SCAN", "starting_structure": "a calculated one from the Materials Project"}, "ground_state": {"method": "r²SCAN", "program": "our DFT code", "energy_above_hull_meV_per_atom": 0, "magnetic_order": "none"}, "notes_on_the_results": {"notes": ["Charges from +2 to −2 were calculated, in a supercell of 144 atoms whose images lie 8.6 Å apart. There, at one mean-value k-point, away from Γ, VASP relaxed 16 defect structures with PBEsol, and then, with r²SCAN, the best at each charge that the defect held. A relaxation stops, often at its first step in the second functional, once it is predicted to gain under 4 meV more in the first or 8 meV in the second, and that gain is counted. One that runs out of steps may have up to 50 meV left. The size correction (after Kumagai and Oba) uses a static permittivity of 11.2 to 13.1 by axis. Of two sites it is on the one that is lowest at a charge of 0, by 0.00 eV in PBEsol. Its other charges were started only there, and on another site its levels may differ.", "The defect is neutral at every Fermi level, with no level found in the gap. No positive state was found to be stable in the gap. No negative state was found to be stable in the gap.", "Counting from the valence-band top, the study from r²SCAN's energies, in HSE06's gap of 2.8 eV, has no level in the gap.", "At a charge of 0, it has 3 Co at 2.10 Å and 1 Ag at 2.21 Å, where O had 3 Co at 1.91 Å and 1 Ag at 2.12 Å.", "At a charge of 0, DD-RSH-CAM leaves a force of 0.9 eV/Å, net of any in the perfect cell, on an atom, so that state might gain up to some tenths of an eV by relaxing."], "on_the_method": {"known_error": "This sort of defect wasn't checked systematically, but donors' levels deeper than 0.1 eV were 0.4 eV from measured ones on average, and anion vacancies' 0.2 eV."}}, "run_times": {"this_property": ["Our DFT code, r²SCAN DFPT permittivity and Born charges with their ground state (16 atoms, 242 k-points, further k-points of its own for the field's response): 62 s on 16 vCPUs (Intel Xeon).", "Our DFT code, RPA@r²SCAN dielectric matrix at one q-point with its ground state (16 atoms, 9 k-points, 726 empty bands, 150 eV screening cutoff): 22 s on 16 vCPUs (Intel Xeon).", "Our DFT code, DD-RSH-CAM single point (16 atoms, 200 k-points): 99 s on 16 vCPUs (Intel Xeon).", "Our DFT code, DD-RSH-CAM's screened stand-in single point with band energies (16 atoms, 200 k-points, bands at 4 k-points): 4.2 min on 16 vCPUs (Intel Xeon).", "Our DFT code, r²SCAN single point (16 atoms, 64 k-points): 5 s on 4 vCPUs (AMD EPYC).", "Our DFT code, HSE06 single point with band energies (16 atoms, 200 k-points, bands at 4 k-points): 2.2 min on 16 vCPUs (Intel Xeon).", "Our DFT code, r²SCAN single point with band energies (16 atoms, 200 k-points, bands at 4 k-points): 9 s on 4 vCPUs (AMD EPYC).", "Our DFT code, r²SCAN DFPT Γ-point phonons, permittivity and Born charges with their ground state (16 atoms, 242 k-points, further k-points of its own for the field's response): 3.3 min on 16 vCPUs (Intel Xeon).", "pydefect, finite-size charge corrections, 12 runs: 2 to 3 s each on 4 vCPUs, summing to 25 s.", "Its runs, timed or not, include those on the perfect crystal, and the semilocal search for the defect's structures."]}}